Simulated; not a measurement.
{"formula": "Mg2Pd3Al2", "space_group": "R-3m", "property": "orbital make-up of the electronic states", "method": {"name": "r²SCAN, with Löwdin's projections of the states", "program": "our DFT code", "known_error": "In our tests on 61 crystals, our DFT code and VASP agreed within 0.05 eV on a centre and 1 point on a share nine times in ten, but another choice of orbitals often changes a share by 10 to 60% of itself, and typically moves a centre by 0.1 eV, or by 0.3 for an early metal's d and 0.7 for a metal's p."}, "notes": ["Our DFT code projects the states on free atoms' orbitals, made orthogonal by Löwdin's method, and our own script averages over energy, so counts and shares are approximate.", "A shell's centre is the mean energy of the middle 80% of its filled states, over all its element's atoms, and its marks are the means around their 10% and 90% points. Its count includes its share of the bonds, so a formally empty shell has one too.", "Energies are from the Fermi level, and states are counted down to −12 eV, or −17 for Al 3p. A shell may have gaps between its marks, so its centre is a mean and needn't be a level. Weight in a distant band can pull a mark far out, and the centre too.", "Densities of states are of both spins, and are converged to about 5%, except beside narrow peaks and in dips. Those at the Fermi level are averaged over about 0.1 eV, so beside a steep edge they take in its tail.", "The rest of the states lies in shells that aren't named, such as most elements' outer s, or in no orbital, as between the atoms. Most metals' empty p shells aren't projected on, so their neighbours' counts and shares take in part of that weight."], "values": {"filled_shells": {"Pd 4d": {"electrons_per_atom": 9.5, "centre_eV": -3.61, "lower_mark_eV": -4.9, "upper_mark_eV": -2.3}, "Al 3p": {"electrons_per_atom": 2.3, "centre_eV": -3.1, "lower_mark_eV": -6.3, "upper_mark_eV": -0.5}}, "states_at_the_fermi_level_per_eV_per_atom": 0.27, "mean_states_per_eV_per_atom_in_ranges_from_the_fermi_level": {"−1.5 to 0 eV": 0.36, "−0.3 to 0 eV": 0.31, "0 to 0.3 eV": 0.26, "0 to 1.5 eV": 0.26}, "shares_at_the_fermi_level_percent": {"Al 3p": 44, "Pd 4d": 20, "the rest": 36}, "states_at_the_fermi_level_per_eV_per_atom_of_its_element": {"Pd 4d": 0.12, "Al 3p": 0.42}}, "structure": {"cell": {"a": 4.386, "c": 20.567}, "sites": [["Mg", "6c", 0, 0, 0.3818], ["Pd", "3a", 0, 0, 0], ["Pd", "6c", 0, 0, 0.2479], ["Al", "6c", 0, 0, 0.1277]], "relaxed_in": "r²SCAN", "starting_structure": "a calculated one from the Alexandria database"}, "ground_state": {"method": "r²SCAN", "program": "our DFT code", "energy_above_hull_meV_per_atom": 56, "magnetic_order": "none"}, "notes_on_the_results": {"notes": ["Within 1.5 eV of the Fermi level the density of states, per eV and atom and averaged over about 0.1 eV, is highest (0.41) at −0.60 eV. Within 1.5 eV of the Fermi level it is lowest (0.24) at +0.40 eV."]}, "run_times": {"this_property": ["Our DFT code, r²SCAN single point with density of states (7 atoms, 10×10×10 k-mesh, 18×18×18 k-mesh for the density of states): 21 s on 16 vCPUs (AMD EPYC)."]}}